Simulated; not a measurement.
{"formula": "PbCd(CO3)2", "space_group": "R-3", "property": "refractive index and optical absorption", "method": {"name": "r²SCAN with spin–orbit coupling, by independent particles, with the shift that would give HSE06's gap without the coupling, and without excitons, local fields or phonons", "program": "dft", "known_error": "In our tests it missed 15 measured gaps of compounds of Tl, Pb or Bi by 0.4 eV on average, mostly too low, and eight refractive indices were 4% too high."}, "notes": ["Each transition is smeared by 0.1 eV, which limits how well an onset is placed.", "Local fields, which are strong in a molecule or a molecular ion, would lower the index most along its bonds, and can halve the birefringence, though they hardly changed a carbonate's.", "The remaining notes are on the crystal's structure and ground state.", "The gap in r²SCAN is typically 20 to 30% too narrow, by our tests.", "With spin–orbit coupling a gap in r²SCAN is usually too narrow, so it needn't be nearer the real one than the gap without."], "structure": {"cell": {"a": 5.103, "c": 17.366}, "sites": [["Pb", "3a", 0, 0, 0], ["Cd", "3b", 0, 0, 0.5], ["C", "6c", 0, 0, 0.2436], ["O", "18f", 0.031, 0.2663, 0.2447]], "relaxed_in": "r²SCAN", "starting_structure": "a calculated one, made by putting other elements into a structure from the Materials Project or the Crystallography Open Database and relaxing it with the learned potential PET-OMat"}, "values": {"refractive_index_at_long_wavelengths": 1.85, "electronic_permittivity": 3.42, "refractive_index_at_589_nm": 1.89, "refractive_index_at_589_nm_by_polarisation": {"across c": 1.95, "along c": 1.75}, "birefringence_at_long_wavelengths": 0.187, "birefringence_at_589_nm": 0.202, "abbe_number": 32, "onset_of_direct_absorption_at_1_per_μm_eV": 5.16, "onset_above_band_gap_eV": 0.36, "onset_of_direct_absorption_at_10_per_μm_eV": 5.16, "direct_absorption_at_589_nm_per_μm": 0, "efficiency_of_an_ideal_solar_cell_0.5_μm_thick_by_direct_absorption_percent": 0.0}, "ground_state": {"method": "r²SCAN", "program": "dft", "energy_above_hull_meV_per_atom": 17, "magnetic_order": "none"}, "notes_on_the_results": {"notes": ["Every transition is moved up by 1.10 eV, which without the coupling would make the least direct gap 5.38 eV, as in HSE06. The coupling narrows r²SCAN's least direct gap by 0.23 eV, to 4.06 eV, which the shift makes 5.16 eV. It narrows r²SCAN's band gap by 0.13 eV, and the same change turns the 4.93 eV in HSE06 into 4.80 eV.", "All polarisations reach 1 per μm together, at 5.16 eV.", "Up to 12 eV, the mean ε₂, smoothed by 0.1 eV, has peaks of 3.5 at 5.4 eV and 4.2 at 8.0 eV.", "Without the coupling, by the same functional and shift, absorption would reach 1 per μm at 5.40 eV, which is 0.47 eV above its band gap of 4.93 eV; the spread between polarisations would be 0.18 eV; the index at 589 nm would be 1.86; the Abbe number would be 36.4; a film's efficiency would be 0.0%."]}, "run_times": {"this_property": ["r²SCAN single point (10 atoms, 81 k-points): 4 s on 4 vCPUs (AMD EPYC).", "HSE06 single point with band energies (10 atoms, 50 k-points, bands at 3 k-points): 12 s on 16 vCPUs (Intel Xeon).", "r²SCAN+SOC single point with band energies (10 atoms, 81 k-points, with a search for the band edges over many further k-points): 15 s on 16 vCPUs (AMD EPYC).", "r²SCAN+SOC single point with independent-particle optics (10 atoms, 100 k-points, 6,400-point k-mesh for the optics, 138 bands): 6.6 min on 16 vCPUs (Intel Xeon).", "r²SCAN single point with independent-particle optics (10 atoms, 100 k-points, 6,400-point k-mesh for the optics, 69 bands): 48 s on 16 vCPUs (Intel Xeon).", "r²SCAN single point with independent-particle optics (10 atoms, 196 k-points, 69 bands, k·p interpolation between the k-points): 20 s on 4 vCPUs (AMD EPYC).", "Together these used 2.1 vCPU-hours."]}}